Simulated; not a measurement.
{"formula": "NbVPd", "space_group": "P-1", "property": "plasma frequency and Fermi velocity", "method": {"name": "r²SCAN", "program": "The DFT code and BoltzTraP2 26.3.1", "known_error": "In our tests on 28 metals, its plasma frequencies missed the measured ones by 13% in the median and were mostly too high, most of all in the magnets Fe and FeSn, at 1.7 and 2.6 times the measured."}, "notes": ["BoltzTraP2 interpolated the bands from 3333 irreducible k-points. The sums over the Fermi surface are at 300 K, without spin–orbit coupling. The plasma frequency is Drude's, unscreened. All electrons are taken to have one mean free path λ, which isn't calculated. Correlations that make electrons heavier are left out."], "structure": {"cell": {"a": 2.735, "b": 5.417, "c": 6.589, "alpha": 98.16, "beta": 100.23, "gamma": 102.99}, "sites": [["Nb", "2i", 0.1748, 0.0873, 0.3223], ["V", "2i", 0.1476, 0.5821, 0.3468], ["Pd", "2i", 0.4346, 0.7358, 0.0088]], "relaxed_in": "r²SCAN", "starting_structure": "a calculated one from the Alexandria database"}, "values": {"plasma_frequency_eV": 4.41, "rms_fermi_velocity_1e5_m_per_s": 3.63, "resistivity_times_mean_free_path_1e-16_ohm_m2": 9.94, "lowest_plasma_frequency_eV": 3.77, "highest_plasma_frequency_eV": 5.28, "resistivity_times_mean_free_path_along_best_axis_1e-16_ohm_m2": 6.7, "resistivity_times_mean_free_path_along_worst_axis_1e-16_ohm_m2": 13.9}, "ground_state": {"method": "r²SCAN", "program": "dft", "energy_above_hull_meV_per_atom": 79, "magnetic_order": "none"}, "notes_on_the_results": {"notes": ["The plasma frequency is 5.28 eV at 26° from [110], 4.03 at 18° from [1−10] and 3.77 at 14° from the normal to the ab plane, with a root mean square of 4.41. On their own k-mesh, these sums have 0.87 states per eV and atom at the Fermi level.", "The resistivity times λ is 6.70 × 10⁻¹⁶ Ω m² at 25° from [110], 12.4 at 22° from [1−10] and 13.9 at 18° from the normal to the ab plane, with a harmonic mean of 9.94."]}, "run_times": {"this_property": ["r²SCAN single point with band energies, 6 runs (6 atoms, 504 k-points): from 10 s (bands at 409 k-points) to 20 s (bands at 1,666 k-points) on 16 vCPUs, summing to 93 s.", "BoltzTraP2, band interpolation and Boltzmann transport, 2 runs (6 atoms): 6 s (6 bands, 409 irreducible k-points) and 10 s (7 bands, 1,156 irreducible k-points) on 4 vCPUs (AMD EPYC).", "BoltzTraP2, band interpolation and Boltzmann transport (6 atoms, 7 bands, 3,333 irreducible k-points): 39 s on 32 vCPUs (AMD EPYC).", "Together these used 47 vCPU-minutes."]}}